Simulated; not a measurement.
{"formula": "V2W3Mo3", "space_group": "Immm", "property": "plasma frequency and Fermi velocity", "method": {"name": "r²SCAN", "program": "The DFT code and BoltzTraP2 26.3.1", "known_error": "In our tests on 28 metals, its plasma frequencies missed the measured ones by 13% in the median and were mostly too high, most of all in the magnets Fe and FeSn, at 1.7 and 2.6 times the measured."}, "notes": ["BoltzTraP2 interpolated the bands from 5741 irreducible k-points. The sums over the Fermi surface are at 300 K, without spin–orbit coupling. The plasma frequency is Drude's, unscreened. All electrons are taken to have one mean free path λ, which isn't calculated. Correlations that make electrons heavier are left out."], "structure": {"cell": {"a": 3.118, "b": 4.452, "c": 17.449}, "sites": [["V", "4i", 0, 0, 0.2491], ["W", "2a", 0, 0, 0], ["W", "4j", 0.5, 0, 0.3716], ["Mo", "2c", 0.5, 0.5, 0], ["Mo", "4j", 0.5, 0, 0.1283]], "relaxed_in": "r²SCAN", "starting_structure": "a calculated one from the Alexandria database"}, "values": {"plasma_frequency_eV": 6.29, "rms_fermi_velocity_1e5_m_per_s": 6.96, "resistivity_times_mean_free_path_1e-16_ohm_m2": 9.63, "lowest_plasma_frequency_eV": 5.56, "highest_plasma_frequency_eV": 6.64, "resistivity_times_mean_free_path_along_best_axis_1e-16_ohm_m2": 8.59, "resistivity_times_mean_free_path_along_worst_axis_1e-16_ohm_m2": 11.6}, "ground_state": {"method": "r²SCAN", "program": "dft", "energy_above_hull_meV_per_atom": 38, "magnetic_order": "none"}, "notes_on_the_results": {"notes": ["The plasma frequency is 6.64 eV along b, 6.59 along a and 5.56 along c, with a root mean square of 6.29. On their own k-mesh, these sums have 0.47 states per eV and atom at the Fermi level.", "The resistivity times λ is 8.59 × 10⁻¹⁶ Ω m² along b, 9.18 along a and 11.6 along c, with a harmonic mean of 9.63."]}, "run_times": {"this_property": ["r²SCAN single point with band energies (8 atoms, 400 k-points, bands at 120 k-points): 23 s on 4 vCPUs (AMD EPYC).", "r²SCAN single point with band energies, 13 runs (8 atoms, 400 k-points): from 9 s (bands at 320 k-points) to 20 s (bands at 1,148 k-points) on 16 vCPUs (AMD EPYC), summing to 3.3 min.", "BoltzTraP2, band interpolation and Boltzmann transport, 4 runs (8 atoms): from 12 s (12 bands, 120 irreducible k-points) to 33 s (12 bands, 1,972 irreducible k-points) on 4 vCPUs (AMD EPYC), summing to 73 s.", "BoltzTraP2, band interpolation and Boltzmann transport (8 atoms, 12 bands, 5,741 irreducible k-points): 2.8 min on 32 vCPUs (AMD EPYC).", "Together these used 2.4 vCPU-hours."]}}